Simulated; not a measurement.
{"formula": "YbFeON", "space_group": "Pca2_1", "property": "altermagnetism and spin splitting", "method": {"name": "r²SCAN", "program": "The DFT code and BoltzTraP2 26.3.1", "known_error": "Its classing of a given order agreed with a second analysis for all 137 antiferromagnets in our tests, and r²SCAN overstated the largest splitting by 40% in the one metal that we set against photoemission (Yang et al., arXiv:2405.12575)."}, "notes": ["These values belong to the calculated collinear order, which may well not be the real one, and another order would have others.", "The remaining notes are on the crystal's structure and ground state.", "r²SCAN binds trivalent Yb too weakly, by about 0.6 eV for each Yb atom beyond its usual error, and divalent YbCl₂ by 0.4, in our tests against measurement. It also puts Yb's filled 4f levels too high, which narrows the gap of a compound of divalent Yb or closes it.", "r²SCAN can give a metal moments that are too large, or that the real one lacks, and can choose the wrong order."], "caution": "The crystal's structure or ground state is in some doubt; see the notes after the results.", "values": {"is_altermagnet": true, "largest_spin_moment_within_a_sphere_μB": 3.13, "wave_type": "d", "mean_splitting_in_the_top_1_eV_of_filled_states_eV": 0.002, "mean_splitting_in_the_bottom_1_eV_of_empty_states_eV": 0.009, "largest_splitting_in_those_filled_states_eV": 0.014, "largest_spin_polarisation_of_a_current_percent": null, "is_clearly_below_other_sorts_of_order": null, "best_other_order_less_best_altermagnet_meV_per_magnetic_atom": 8.1}, "structure": {"cell": {"a": 5.936, "b": 6.809, "c": 5.423}, "sites": [["Yb", "4a", 0.0659, 0.1612, 0], ["Fe", "4a", 0.0941, 0.6056, -0.0197], ["O", "4a", 0.0712, 0.1314, 0.411], ["N", "4a", 0.1234, 0.5815, 0.3304]], "relaxed_in": "r²SCAN", "starting_structure": "a calculated one from the Open Quantum Materials Database"}, "ground_state": {"method": "r²SCAN", "program": "dft", "energy_above_hull_meV_per_atom": 185, "magnetic_order": "antiferromagnetic", "kind_of_order_is_decided_in_this_method": false}, "notes_on_the_results": {"notes": ["In the calculated order, spins are parallel out to 3.27 Å, and opposed in all of the Fe–Fe pairs at 3.28 Å and in all at 3.30 Å. The real crystal's pattern can be another.", "It is an altermagnet, of d-wave type. No translation or inversion takes one spin's atoms to the other's, but a glide reflection does. So the two spins' bands are split, with a sign that changes across two surfaces through Γ. Of the orders that were searched, the best that isn't an altermagnet lies 8.4 meV per Fe higher. That compares the best order of each sort on the structure and k-points of the search's rougher runs, and so leaves out what each gains by relaxing. The two oppose about the same shares of the near pairs of spins, so a list of orders by those shares may show them as one. An order that alternates from cell to cell is no altermagnet. For each of the 7 distinct ways to double the cell, the one that is most like this order was also run, with no atom moved from this order's own relaxed structure. The lowest of those, which alternates across the (010) planes, lies 8.1 meV per Fe higher. The energy that is given for the best other order counts the lowest of the doubled cells too.", "The splittings leave out spin–orbit coupling, and are between each band and the same band of the other spin at its k-point. A mean splitting is over a mesh of 1,009 k-points that is skewed to keep off the planes where symmetry allows no splitting. The largest splitting found in the top 1 eV of the filled states is 0.014 eV, between −0.84 and −0.83 eV from the Fermi level, at a point near k = (0.25, 0.14, 0). Bands are paired in order of energy, which understates a splitting where they cross. By BoltzTraP2, at 300 K and with one relaxation time for both spins, a current is polarised by 0% at most, which is less than the k-mesh resolves. Here k is in the reciprocal axes of the conventional cell.", "The remaining notes are on the crystal's structure and ground state.", "Started from a learned potential's guess instead, DFT relaxes the crystal into another form, with space group Pca2_1 and 14.56 Å³ per atom, which is 29 meV per atom lower, and which the energy above the hull doesn't count.", "Spin–orbit coupling takes the ground state's density of states at the Fermi level from 0.41 to 1.12 per eV per atom. So large a change may come from a sharp peak, and is then unreliable."]}, "run_times": {"this_property": ["r²SCAN single point with band energies, 2 runs (16 atoms, 384 k-points, bands at 252 k-points, spin-polarised): 2.1 to 2.6 min each on 16 vCPUs (Intel Xeon).", "BoltzTraP2, band interpolation and Boltzmann transport for one spin (16 atoms, 18 bands, 257 irreducible k-points): 3 s on 16 vCPUs (AMD EPYC).", "r²SCAN single point, 8 runs (spin-polarised): from 48 s (16 atoms, 192 k-points) to 3.6 min (32 atoms, 96 k-points) on 16 vCPUs (Intel Xeon), summing to 13 min.", "Together these used 4.8 vCPU-hours."]}}